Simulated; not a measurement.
{"formula": "Ba2MgRuO6", "space_group": "Fm-3m", "property": "Mössbauer parameters", "of": {"nucleus": "99Ru"}, "method": {"name": "r²SCAN", "program": "dft", "known_error": "In our tests its isomer shifts missed 11 measured ones by 0.06 mm/s on average, of a range of 1.9."}, "notes": ["The parameters are for atoms at rest. Velocities are for the γ ray of 89.4 keV.", "The hyperfine field rests on the calculated magnetic order, leaves out its orbital and dipolar parts, which can be as large, and isn't given as a value. In our tests on two oxides, with parallel spins, it was 0.9 and 2.9 times the measured one.", "The isomer shift is against Ru metal, from the density at the nucleus by a straight line that is fitted to the measured shifts of 11 sites. Four of those are complex ions, which we calculated in salts of our own choice.", "The remaining notes are on the crystal's structure and ground state.", "Without a U, r²SCAN can turn an insulating oxide or halide with moments into a metal.", "r²SCAN can give a metal moments that are too large, or that the real one lacks, and can choose the wrong order."], "caution": "The crystal's structure or ground state is in some doubt; see the notes after the results.", "structure": {"cell": {"a": 8.055}, "sites": [["Ba", "8c", 0.25, 0.25, 0.25], ["Mg", "4a", 0, 0, 0], ["Ru", "4b", 0.5, 0.5, 0.5], ["O", "24e", 0.2607, 0, 0]], "relaxed_in": "r²SCAN", "starting_structure": "a calculated one from the Alexandria database"}, "values": {"sites": {"Ru": {"isomer_shift_mm_per_s": 0.27, "quadrupole_coupling_mm_per_s": 0, "contact_hyperfine_field_T": null}}}, "ground_state": {"method": "r²SCAN", "program": "dft", "energy_above_hull_meV_per_atom": 0, "magnetic_order": "ferromagnetic"}, "notes_on_the_results": {"notes": ["At Ru the calculation gives a contact hyperfine field of −34.4 T, counted as positive along the crystal's net spin moment.", "By Löwdin's projections, Ru's d orbitals hold 5.92 electrons. These counts move charge from anions to cations, so they compare only between sites with like neighbours, and to about 0.03 electron.", "The remaining notes are on the crystal's structure and ground state.", "The Ru ions lie on a symmetry axis and, by a rough count from the net moment, may have their d level partly filled. Uniform strains that split it led to no clearly lower state, but no run started from a Jahn–Teller distortion that alternates from ion to ion. So r²SCAN could have missed a gap that needs such a distortion, or an order of the orbitals or charges.", "The ground state leaves out spin–orbit coupling, which is strong on Ru, and can change or remove the moments, and with them the order and any gap."]}, "run_times": {"this_property": ["r²SCAN single point with electric field gradients (10 atoms, 15×15×15 k-mesh, spin-polarised): 19 s on 16 vCPUs (AMD EPYC).", "r²SCAN single point with electric field gradients (10 atoms, 11×11×11 k-mesh, spin-polarised): 32 s on 4 vCPUs (AMD EPYC).", "r²SCAN single point (10 atoms, 864 k-points, spin-polarised): 38 s on 4 vCPUs (AMD EPYC).", "Together these used 9.7 vCPU-minutes."]}}